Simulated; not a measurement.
{"formula": "BiSc2SbO8", "space_group": "Cmmm", "property": "infrared spectrum", "method": {"name": "r²SCAN, from the harmonic vibrations at Γ and the Born charges", "program": "dft", "known_error": "In our tests of r²SCAN on 200 measured infrared and Raman lines of 41 crystals, half of the frequencies were within 1.6% and nine in ten within 7%, soft ones worst, but no intensity was compared with a measurement."}, "notes": ["By symmetry, the optical modes are 5Ag + 3B1g + 4B2g + 3B3g, seen in Raman spectra alone; 6B1u + 6B2u + 5B3u, seen in infrared spectra alone; and Au, seen in neither.", "Only a few kinds of bond are examined in naming a mode's motion, so it may also stretch others.", "The lines are at their harmonic, transverse frequencies. Stability away from Γ wasn't calculated. Intensities are areas, averaged over directions and for a mole of the formula as it's written. A relative one has the largest as 100, and is null where symmetry forbids the line. Brackets give the direction of the field that is absorbed. Only the main shares of the kinetic energy are given.", "The values leave out spin–orbit coupling.", "The remaining notes are on the crystal's structure and ground state.", "The gap in r²SCAN is typically 20 to 30% too narrow, by our tests."], "values": {"infrared_active_lines": 17, "strongest_line_cm-1": 381, "its_intensity_km_per_mol": 3982, "total_intensity_km_per_mol": 11871, "highest_polar_longitudinal_frequency_cm-1": 768, "lines": [{"frequency_cm-1": 111, "symmetry": "B2u (∥ b)", "relative_intensity": 0, "raman_active": false, "kinetic_energy": "Bi 51%, Sb 41%"}, {"frequency_cm-1": 115, "symmetry": "B1g", "relative_intensity": null, "raman_active": true, "kinetic_energy": "O 100%"}, {"frequency_cm-1": 163, "symmetry": "B1u (∥ c)", "relative_intensity": 0, "raman_active": false, "kinetic_energy": "Sc 53%, Bi 26%, O 16%"}, {"frequency_cm-1": 174, "symmetry": "B3u (∥ a)", "relative_intensity": 0, "raman_active": false, "kinetic_energy": "Bi 48%, Sb 39%"}, {"frequency_cm-1": 181, "symmetry": "B2g", "relative_intensity": null, "raman_active": true, "kinetic_energy": "Sc 74%, O 26%"}, {"frequency_cm-1": 223, "symmetry": "B3g", "relative_intensity": null, "raman_active": true, "kinetic_energy": "Sc 99%"}, {"frequency_cm-1": 225, "symmetry": "B2u (∥ b)", "relative_intensity": 16, "raman_active": false, "kinetic_energy": "O 87%"}, {"frequency_cm-1": 256, "symmetry": "B3u (∥ a)", "relative_intensity": 32, "raman_active": false, "kinetic_energy": "O 66%, Sc 30%"}, {"frequency_cm-1": 261, "symmetry": "B2g", "relative_intensity": null, "raman_active": true, "kinetic_energy": "O 80%, Sc 20%"}, {"frequency_cm-1": 262, "symmetry": "B1g", "relative_intensity": null, "raman_active": true, "kinetic_energy": "O 100%"}, {"frequency_cm-1": 274, "symmetry": "B2u (∥ b)", "relative_intensity": 22, "raman_active": false, "kinetic_energy": "O 71%, Sc 29%"}, {"frequency_cm-1": 281, "symmetry": "B1u (∥ c)", "relative_intensity": 2, "raman_active": false, "kinetic_energy": "Sb 55%, Bi 33%"}, {"frequency_cm-1": 282, "symmetry": "Au", "relative_intensity": null, "raman_active": false, "kinetic_energy": "O 100%"}, {"frequency_cm-1": 295, "symmetry": "B2u (∥ b)", "relative_intensity": 2, "raman_active": false, "kinetic_energy": "Sc 48%, O 25%, Sb 21%"}, {"frequency_cm-1": 360, "symmetry": "Ag", "relative_intensity": null, "raman_active": true, "kinetic_energy": "Sc 85%"}, {"frequency_cm-1": 361, "symmetry": "B3u (∥ a)", "relative_intensity": 0, "raman_active": false, "kinetic_energy": "Sc 48%, Sb 30%"}, {"frequency_cm-1": 380, "symmetry": "B1g", "relative_intensity": null, "raman_active": true, "kinetic_energy": "O 100%"}, {"frequency_cm-1": 381, "symmetry": "B1u (∥ c)", "relative_intensity": 100, "raman_active": false, "kinetic_energy": "O 66%, Sc 25%"}, {"frequency_cm-1": 422, "symmetry": "B2g", "relative_intensity": null, "raman_active": true, "kinetic_energy": "O 100%"}, {"frequency_cm-1": 433, "symmetry": "B3g", "relative_intensity": null, "raman_active": true, "kinetic_energy": "O 100%", "motion": "stretches Bi–O"}, {"frequency_cm-1": 438, "symmetry": "B2g", "relative_intensity": null, "raman_active": true, "kinetic_energy": "O 94%"}, {"frequency_cm-1": 483, "symmetry": "B1u (∥ c)", "relative_intensity": 5, "raman_active": false, "kinetic_energy": "O 92%", "motion": "stretches Bi–O"}, {"frequency_cm-1": 485, "symmetry": "B2u (∥ b)", "relative_intensity": 13, "raman_active": false, "kinetic_energy": "O 96%", "motion": "stretches Bi–O"}, {"frequency_cm-1": 500, "symmetry": "B3g", "relative_intensity": null, "raman_active": true, "kinetic_energy": "O 99%", "motion": "stretches Sb–O"}, {"frequency_cm-1": 538, "symmetry": "B2u (∥ b)", "relative_intensity": 27, "raman_active": false, "kinetic_energy": "O 91%", "motion": "stretches Sb–O"}, {"frequency_cm-1": 553, "symmetry": "B1u (∥ c)", "relative_intensity": 0, "raman_active": false, "kinetic_energy": "O 97%"}, {"frequency_cm-1": 559, "symmetry": "Ag", "relative_intensity": null, "raman_active": true, "kinetic_energy": "O 89%", "motion": "stretches Bi–O"}, {"frequency_cm-1": 576, "symmetry": "B3u (∥ a)", "relative_intensity": 50, "raman_active": false, "kinetic_energy": "O 92%", "motion": "stretches Bi–O"}, {"frequency_cm-1": 603, "symmetry": "Ag", "relative_intensity": null, "raman_active": true, "kinetic_energy": "O 100%", "motion": "stretches Sb–O"}, {"frequency_cm-1": 625, "symmetry": "B3u (∥ a)", "relative_intensity": 24, "raman_active": false, "kinetic_energy": "O 93%", "motion": "stretches Sb–O"}, {"frequency_cm-1": 644, "symmetry": "Ag", "relative_intensity": null, "raman_active": true, "kinetic_energy": "O 96%", "motion": "stretches Bi–O"}, {"frequency_cm-1": 647, "symmetry": "B1u (∥ c)", "relative_intensity": 2, "raman_active": false, "kinetic_energy": "O 97%", "motion": "stretches Sb–O"}, {"frequency_cm-1": 739, "symmetry": "Ag", "relative_intensity": null, "raman_active": true, "kinetic_energy": "O 100%", "motion": "stretches Sb–O"}]}, "structure": {"cell": {"a": 6.661, "b": 6.923, "c": 6.429}, "sites": [["Bi", "2a", 0, 0, 0], ["Sc", "4l", 0, 0.5, 0.2566], ["Sb", "2d", 0, 0, 0.5], ["O", "4g", 0.3066, 0, 0], ["O", "4h", 0.2947, 0, 0.5], ["O", "8n", 0, 0.191, 0.263]], "relaxed_in": "r²SCAN", "starting_structure": "a calculated one from the Alexandria database"}, "ground_state": {"method": "r²SCAN", "program": "dft", "energy_above_hull_meV_per_atom": 21, "magnetic_order": "none"}, "notes_on_the_results": {"notes": ["The Born charges, as means over directions and each element's atoms, are 4.86 for Bi, 4.24 for Sc, 5.02 for Sb and −2.30 for O. A line's dipole needn't follow from the mean Born charges, since their principal values run from 3.57 to 6.05 for Sb and from −3.40 to −1.27 for O."]}, "run_times": {"this_property": ["r²SCAN DFPT Γ-point phonons, permittivity and Born charges with their ground state (12 atoms, 150 k-points, further k-points of its own for the field's response): 96 s on 16 vCPUs (Intel Xeon)."]}}